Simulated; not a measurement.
{"formula": "Zr2FeP", "space_group": "P2_1/m", "property": "plasma frequency and Fermi velocity", "method": {"name": "r²SCAN", "program": "The DFT code and BoltzTraP2 26.3.1", "known_error": "In our tests on 28 metals, its plasma frequencies missed the measured ones by 13% in the median and were mostly too high, most of all in the magnets Fe and FeSn, at 1.7 and 2.6 times the measured."}, "notes": ["BoltzTraP2 interpolated the bands from 416 irreducible k-points. The sums over the Fermi surface are at 300 K, without spin–orbit coupling. The plasma frequency is Drude's, unscreened. All electrons are taken to have one mean free path λ, which isn't calculated. Correlations that make electrons heavier are left out.", "These are the figures of the magnetic order that is given, and can change much with that order.", "The remaining notes are on the crystal's structure and ground state.", "r²SCAN puts the magnetic metals Cr, Fe and Co too low in energy beside many of their compounds, so one that has been made can seem unstable, most of all where that element is among its competing phases.", "r²SCAN can give a metal moments that are too large, or that the real one lacks, and can choose the wrong order."], "structure": {"cell": {"a": 5.326, "b": 3.599, "c": 7.604, "beta": 109.69}, "sites": [["Zr", "2e", 0.2135, 0.25, 0.4257], ["Zr", "2e", 0.7178, 0.25, 0.931], ["Fe", "2e", 0.1287, 0.25, 0.7836], ["P", "2e", 0.6379, 0.25, 0.2861]], "relaxed_in": "r²SCAN", "starting_structure": "a calculated one from the Alexandria database"}, "values": {"plasma_frequency_eV": 2.27, "rms_fermi_velocity_1e5_m_per_s": 2.62, "resistivity_times_mean_free_path_1e-16_ohm_m2": 26.7, "lowest_plasma_frequency_eV": 1.54, "highest_plasma_frequency_eV": 2.79, "resistivity_times_mean_free_path_along_best_axis_1e-16_ohm_m2": 17.7, "resistivity_times_mean_free_path_along_worst_axis_1e-16_ohm_m2": 48.7}, "ground_state": {"method": "r²SCAN", "program": "dft", "energy_above_hull_meV_per_atom": 124, "magnetic_order": "antiferromagnetic"}, "notes_on_the_results": {"notes": ["The plasma frequency is 2.79 eV along b, 2.30 at 14° from [101] and 1.54 at 7° from [10−1], with a root mean square of 2.27. On their own k-mesh, these sums have 0.49 states per eV and atom at the Fermi level.", "The resistivity times λ is 17.7 × 10⁻¹⁶ Ω m² along b, 28.1 at 21° from [101] and 48.7 along [10−1], with a harmonic mean of 26.7."]}, "run_times": {"this_property": ["r²SCAN single point with band energies, 3 runs (8 atoms, 630 k-points, spin-polarised): from 43 s (bands at 162 k-points) to 95 s (bands at 320 k-points) on 16 vCPUs (Intel Xeon), summing to 3.8 min.", "BoltzTraP2, band interpolation and Boltzmann transport, 2 runs (8 atoms, 8 bands): 4 s (162 irreducible k-points) and 6 s (416 irreducible k-points) on 4 vCPUs (AMD EPYC).", "Together these used 61 vCPU-minutes."]}}